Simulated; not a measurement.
{"series": "the step X–H → bare X + H on a nearby anion (X is the site's own atom), at the dangling bonds in a stack of SiO₂ on strained Si₀.₅Ge₀.₅(001)", "what_changes": "the site", "about": "These values are gathered from the members' own records, and the series may have further members that aren't given here. A pair of members is compared in the methods that have both. The methods disagree on it if two put it in opposite orders, each by more than any stated margin, and it's otherwise too close to tell if one is within that margin. Signs are counted likewise. A percentage is null where the mean size is within the margin. Agreement between methods doesn't show that they're right.", "quantities": [{"quantity": "the barrier from the start, in eV", "methods_and_checks": ["Plane-wave PAW DFT, with waves that fade out about a cutoff of 510 eV and end at 561, the one k-point (¼, ¼, ¼) and 0.01 eV of Gaussian smearing. A learned potential proposed each route, and r²SCAN and HSE06 each relaxed its ends and its elastic band, unless a member's note says otherwise. The other hybrids are single points on HSE06's path, and the other functionals on r²SCAN's. Each member has its own lowest route, so the partner atoms can differ, as well as what the series changes. A route has a start and an end. Each is this route's own local minimum, with the reactants or the products side by side, and their lowest form can lie well under it. Against 10 measured activation energies of H₂'s reaction with dangling bonds and of the H's loss, with zero-point terms, HSE06 was 0.35 eV off on average (16% of their size). That missed our marks, but beat predicting no change between like cases. The others' mean misses were: HISS 0.36 eV (17%), r²SCAN 0.39 eV (18%). At the Si and Ge of a channel, its barriers counted from H₂ in the gas were on average 0.33 eV too low (21%), and its energies to free an H atom 0.48 eV too high (18%). Some of the measured barriers count from H₂ dissolved in the oxide, which could move that first error by 0.1 eV (6%) either way. Those are all in Si, SiGe, SiC or SiO₂, and no other material's, passivant's or step's energy was checked. On SiO₂ on strained Si₀.₅Ge₀.₅(001): The disorder of so small a cell leaves a built-in field of about 0.5 V/nm in the film, in HSE06, which shifts its levels with depth."], "members": [{"member": "a dangling bond on O, backed by one Si, at H115, 5.3 Å into the amorphous SiO₂ from interface 1, strained Si₀.₅Ge₀.₅(001) under SiO₂", "HSE06": 2.92, "HISS": 3.08, "r²SCAN": 2.89, "RPBE": 2.69}, {"member": "a dangling bond on Si, backed by one Ge, one O and one Si, at H111, 0.7 Å into the Si₀.₅Ge₀.₅ from interface 2, strained Si₀.₅Ge₀.₅(001) under SiO₂", "HSE06": 3.21, "HISS": 3.48, "r²SCAN": 3.19, "RPBE": 2.97}, {"member": "a dangling bond on Si, backed by three O, at H113, 3.6 Å into the amorphous SiO₂ from interface 2, strained Si₀.₅Ge₀.₅(001) under SiO₂", "HSE06": 3.75, "HISS": 4.07, "r²SCAN": 3.71, "RPBE": 3.46}, {"member": "a dangling bond on Si, backed by two Si and one Ge (a centre of the Pb family), at H106, 0.9 Å into the Si₀.₅Ge₀.₅ from interface 1, strained Si₀.₅Ge₀.₅(001) under SiO₂", "HSE06": 2.05, "HISS": 2.33, "r²SCAN": 2.05, "RPBE": 1.8}, {"member": "a dangling bond on Si, backed by two Si and one Ge (a model of the Pb1 centre), at H109, 1.0 Å into the Si₀.₅Ge₀.₅ from interface 1, strained Si₀.₅Ge₀.₅(001) under SiO₂", "HSE06": 2.6, "HISS": 2.85, "r²SCAN": 2.67, "RPBE": 2.41}], "agreement": {"margin": 0.05, "all methods": {"on_each_member's_sign": {"agree": 5, "disagree": 0}, "on_each_pair's_order": {"agree": 10, "disagree": 0}}, "HISS against HSE06": {"on_each_member's_sign": {"agree": 5, "disagree": 0}, "on_each_pair's_order": {"agree": 10, "disagree": 0}, "mean_difference": 0.256, "mean_absolute_difference_as_percent_of_the_mean_size": 8.8, "mean_absolute_difference_in_changes_between_members_as_percent_of_their_mean_size": 8.7}, "r²SCAN against HSE06": {"on_each_member's_sign": {"agree": 5, "disagree": 0}, "on_each_pair's_order": {"agree": 10, "disagree": 0}, "mean_difference": -0.004, "mean_absolute_difference_as_percent_of_the_mean_size": 1.1, "mean_absolute_difference_in_changes_between_members_as_percent_of_their_mean_size": 6.2}, "RPBE against HSE06": {"on_each_member's_sign": {"agree": 5, "disagree": 0}, "on_each_pair's_order": {"agree": 10, "disagree": 0}, "mean_difference": -0.24, "mean_absolute_difference_as_percent_of_the_mean_size": 8.3, "mean_absolute_difference_in_changes_between_members_as_percent_of_their_mean_size": 5.5}}}, {"quantity": "the reverse barrier, in eV", "methods_and_checks": ["Plane-wave PAW DFT, with waves that fade out about a cutoff of 510 eV and end at 561, the one k-point (¼, ¼, ¼) and 0.01 eV of Gaussian smearing. A learned potential proposed each route, and r²SCAN and HSE06 each relaxed its ends and its elastic band, unless a member's note says otherwise. The other hybrids are single points on HSE06's path, and the other functionals on r²SCAN's. Each member has its own lowest route, so the partner atoms can differ, as well as what the series changes. A route has a start and an end. Each is this route's own local minimum, with the reactants or the products side by side, and their lowest form can lie well under it. Against 10 measured activation energies of H₂'s reaction with dangling bonds and of the H's loss, with zero-point terms, HSE06 was 0.35 eV off on average (16% of their size). That missed our marks, but beat predicting no change between like cases. The others' mean misses were: HISS 0.36 eV (17%), r²SCAN 0.39 eV (18%). At the Si and Ge of a channel, its barriers counted from H₂ in the gas were on average 0.33 eV too low (21%), and its energies to free an H atom 0.48 eV too high (18%). Some of the measured barriers count from H₂ dissolved in the oxide, which could move that first error by 0.1 eV (6%) either way. Those are all in Si, SiGe, SiC or SiO₂, and no other material's, passivant's or step's energy was checked. On SiO₂ on strained Si₀.₅Ge₀.₅(001): The disorder of so small a cell leaves a built-in field of about 0.5 V/nm in the film, in HSE06, which shifts its levels with depth."], "members": [{"member": "a dangling bond on O, backed by one Si, at H115, 5.3 Å into the amorphous SiO₂ from interface 1, strained Si₀.₅Ge₀.₅(001) under SiO₂", "HSE06": 0.44, "HISS": 0.52, "r²SCAN": 0.45, "RPBE": 0.39}, {"member": "a dangling bond on Si, backed by one Ge, one O and one Si, at H111, 0.7 Å into the Si₀.₅Ge₀.₅ from interface 2, strained Si₀.₅Ge₀.₅(001) under SiO₂", "HSE06": 0.66, "HISS": 0.72, "r²SCAN": 0.55, "RPBE": 0.55}, {"member": "a dangling bond on Si, backed by three O, at H113, 3.6 Å into the amorphous SiO₂ from interface 2, strained Si₀.₅Ge₀.₅(001) under SiO₂", "HSE06": 1.29, "HISS": 1.38, "r²SCAN": 1.14, "RPBE": 1.18}, {"member": "a dangling bond on Si, backed by two Si and one Ge (a centre of the Pb family), at H106, 0.9 Å into the Si₀.₅Ge₀.₅ from interface 1, strained Si₀.₅Ge₀.₅(001) under SiO₂", "HSE06": 0.1, "HISS": 0.15, "r²SCAN": 0.04, "RPBE": 0.03}, {"member": "a dangling bond on Si, backed by two Si and one Ge (a model of the Pb1 centre), at H109, 1.0 Å into the Si₀.₅Ge₀.₅ from interface 1, strained Si₀.₅Ge₀.₅(001) under SiO₂", "HSE06": 0.18, "HISS": 0.18, "r²SCAN": 0.2, "RPBE": 0.23}], "agreement": {"margin": 0.05, "all methods": {"on_each_member's_sign": {"agree": 4, "disagree": 0, "too_close_to_tell": 1}, "on_each_pair's_order": {"agree": 9, "disagree": 0, "too_close_to_tell": 1}}, "HISS against HSE06": {"on_each_member's_sign": {"agree": 5, "disagree": 0}, "on_each_pair's_order": {"agree": 9, "disagree": 0, "too_close_to_tell": 1}, "mean_difference": 0.056, "mean_absolute_difference_as_percent_of_the_mean_size": 10.5, "mean_absolute_difference_in_changes_between_members_as_percent_of_their_mean_size": 7.3}, "r²SCAN against HSE06": {"on_each_member's_sign": {"agree": 4, "disagree": 0, "too_close_to_tell": 1}, "on_each_pair's_order": {"agree": 10, "disagree": 0}, "mean_difference": -0.058, "mean_absolute_difference_as_percent_of_the_mean_size": 13.1, "mean_absolute_difference_in_changes_between_members_as_percent_of_their_mean_size": 16.1}, "RPBE against HSE06": {"on_each_member's_sign": {"agree": 4, "disagree": 0, "too_close_to_tell": 1}, "on_each_pair's_order": {"agree": 10, "disagree": 0}, "mean_difference": -0.058, "mean_absolute_difference_as_percent_of_the_mean_size": 14.6, "mean_absolute_difference_in_changes_between_members_as_percent_of_their_mean_size": 13.3}}}, {"quantity": "the reaction energy, in eV", "methods_and_checks": ["Plane-wave PAW DFT, with waves that fade out about a cutoff of 510 eV and end at 561, the one k-point (¼, ¼, ¼) and 0.01 eV of Gaussian smearing. A learned potential proposed each route, and r²SCAN and HSE06 each relaxed its ends and its elastic band, unless a member's note says otherwise. The other hybrids are single points on HSE06's path, and the other functionals on r²SCAN's. Each member has its own lowest route, so the partner atoms can differ, as well as what the series changes. A route has a start and an end. Each is this route's own local minimum, with the reactants or the products side by side, and their lowest form can lie well under it. Against 10 measured activation energies of H₂'s reaction with dangling bonds and of the H's loss, with zero-point terms, HSE06 was 0.35 eV off on average (16% of their size). That missed our marks, but beat predicting no change between like cases. The others' mean misses were: HISS 0.36 eV (17%), r²SCAN 0.39 eV (18%). At the Si and Ge of a channel, its barriers counted from H₂ in the gas were on average 0.33 eV too low (21%), and its energies to free an H atom 0.48 eV too high (18%). Some of the measured barriers count from H₂ dissolved in the oxide, which could move that first error by 0.1 eV (6%) either way. Those are all in Si, SiGe, SiC or SiO₂, and no other material's, passivant's or step's energy was checked. On SiO₂ on strained Si₀.₅Ge₀.₅(001): The disorder of so small a cell leaves a built-in field of about 0.5 V/nm in the film, in HSE06, which shifts its levels with depth."], "members": [{"member": "a dangling bond on O, backed by one Si, at H115, 5.3 Å into the amorphous SiO₂ from interface 1, strained Si₀.₅Ge₀.₅(001) under SiO₂", "HSE06": 2.47, "HISS": 2.57, "r²SCAN": 2.43, "RPBE": 2.3}, {"member": "a dangling bond on Si, backed by one Ge, one O and one Si, at H111, 0.7 Å into the Si₀.₅Ge₀.₅ from interface 2, strained Si₀.₅Ge₀.₅(001) under SiO₂", "HSE06": 2.55, "HISS": 2.76, "r²SCAN": 2.64, "RPBE": 2.41}, {"member": "a dangling bond on Si, backed by three O, at H113, 3.6 Å into the amorphous SiO₂ from interface 2, strained Si₀.₅Ge₀.₅(001) under SiO₂", "HSE06": 2.46, "HISS": 2.69, "r²SCAN": 2.57, "RPBE": 2.29}, {"member": "a dangling bond on Si, backed by two Si and one Ge (a centre of the Pb family), at H106, 0.9 Å into the Si₀.₅Ge₀.₅ from interface 1, strained Si₀.₅Ge₀.₅(001) under SiO₂", "HSE06": 1.96, "HISS": 2.18, "r²SCAN": 2.0, "RPBE": 1.77}, {"member": "a dangling bond on Si, backed by two Si and one Ge (a model of the Pb1 centre), at H109, 1.0 Å into the Si₀.₅Ge₀.₅ from interface 1, strained Si₀.₅Ge₀.₅(001) under SiO₂", "HSE06": 2.41, "HISS": 2.67, "r²SCAN": 2.47, "RPBE": 2.17}], "agreement": {"margin": 0.05, "all methods": {"on_each_member's_sign": {"agree": 5, "disagree": 0}, "on_each_pair's_order": {"agree": 7, "disagree": 1, "too_close_to_tell": 2}}, "HISS against HSE06": {"on_each_member's_sign": {"agree": 5, "disagree": 0}, "on_each_pair's_order": {"agree": 7, "disagree": 1, "too_close_to_tell": 2}, "mean_difference": 0.204, "mean_absolute_difference_as_percent_of_the_mean_size": 8.6, "mean_absolute_difference_in_changes_between_members_as_percent_of_their_mean_size": 27.4}, "r²SCAN against HSE06": {"on_each_member's_sign": {"agree": 5, "disagree": 0}, "on_each_pair's_order": {"agree": 7, "disagree": 0, "too_close_to_tell": 3}, "mean_difference": 0.052, "mean_absolute_difference_as_percent_of_the_mean_size": 2.9, "mean_absolute_difference_in_changes_between_members_as_percent_of_their_mean_size": 28.2}, "RPBE against HSE06": {"on_each_member's_sign": {"agree": 5, "disagree": 0}, "on_each_pair's_order": {"agree": 8, "disagree": 0, "too_close_to_tell": 2}, "mean_difference": -0.182, "mean_absolute_difference_as_percent_of_the_mean_size": 7.7, "mean_absolute_difference_in_changes_between_members_as_percent_of_their_mean_size": 17.7}}}, {"quantity": "the top's height over the separated reactants, with the site neutral, any molecule in the gas and any carrier at the band edge of Si₀.₅Ge₀.₅, in eV", "methods_and_checks": ["Plane-wave PAW DFT, with waves that fade out about a cutoff of 510 eV and end at 561, the one k-point (¼, ¼, ¼) and 0.01 eV of Gaussian smearing. A learned potential proposed each route, and r²SCAN and HSE06 each relaxed its ends and its elastic band, unless a member's note says otherwise. The other hybrids are single points on HSE06's path, and the other functionals on r²SCAN's. Each member has its own lowest route, so the partner atoms can differ, as well as what the series changes. A route has a start and an end. Each is this route's own local minimum, with the reactants or the products side by side, and their lowest form can lie well under it. Against 10 measured activation energies of H₂'s reaction with dangling bonds and of the H's loss, with zero-point terms, HSE06 was 0.35 eV off on average (16% of their size). That missed our marks, but beat predicting no change between like cases. The others' mean misses were: HISS 0.36 eV (17%), r²SCAN 0.39 eV (18%). At the Si and Ge of a channel, its barriers counted from H₂ in the gas were on average 0.33 eV too low (21%), and its energies to free an H atom 0.48 eV too high (18%). Some of the measured barriers count from H₂ dissolved in the oxide, which could move that first error by 0.1 eV (6%) either way. Those are all in Si, SiGe, SiC or SiO₂, and no other material's, passivant's or step's energy was checked. On SiO₂ on strained Si₀.₅Ge₀.₅(001): The disorder of so small a cell leaves a built-in field of about 0.5 V/nm in the film, in HSE06, which shifts its levels with depth."], "members": [{"member": "a dangling bond on O, backed by one Si, at H115, 5.3 Å into the amorphous SiO₂ from interface 1, strained Si₀.₅Ge₀.₅(001) under SiO₂", "HSE06": 2.92, "HISS": 3.08, "r²SCAN": 2.89, "RPBE": 2.69}, {"member": "a dangling bond on Si, backed by one Ge, one O and one Si, at H111, 0.7 Å into the Si₀.₅Ge₀.₅ from interface 2, strained Si₀.₅Ge₀.₅(001) under SiO₂", "HSE06": 3.21, "HISS": 3.48, "r²SCAN": 3.19, "RPBE": 2.96}, {"member": "a dangling bond on Si, backed by three O, at H113, 3.6 Å into the amorphous SiO₂ from interface 2, strained Si₀.₅Ge₀.₅(001) under SiO₂", "HSE06": 3.75, "HISS": 4.07, "r²SCAN": 3.71, "RPBE": 3.46}, {"member": "a dangling bond on Si, backed by two Si and one Ge (a centre of the Pb family), at H106, 0.9 Å into the Si₀.₅Ge₀.₅ from interface 1, strained Si₀.₅Ge₀.₅(001) under SiO₂", "HSE06": 2.05, "HISS": 2.33, "r²SCAN": 2.05, "RPBE": 1.79}, {"member": "a dangling bond on Si, backed by two Si and one Ge (a model of the Pb1 centre), at H109, 1.0 Å into the Si₀.₅Ge₀.₅ from interface 1, strained Si₀.₅Ge₀.₅(001) under SiO₂", "HSE06": 2.6, "HISS": 2.85, "r²SCAN": 2.67, "RPBE": 2.4}], "agreement": {"margin": 0.05, "all methods": {"on_each_member's_sign": {"agree": 5, "disagree": 0}, "on_each_pair's_order": {"agree": 10, "disagree": 0}}, "HISS against HSE06": {"on_each_member's_sign": {"agree": 5, "disagree": 0}, "on_each_pair's_order": {"agree": 10, "disagree": 0}, "mean_difference": 0.256, "mean_absolute_difference_as_percent_of_the_mean_size": 8.8, "mean_absolute_difference_in_changes_between_members_as_percent_of_their_mean_size": 8.7}, "r²SCAN against HSE06": {"on_each_member's_sign": {"agree": 5, "disagree": 0}, "on_each_pair's_order": {"agree": 10, "disagree": 0}, "mean_difference": -0.004, "mean_absolute_difference_as_percent_of_the_mean_size": 1.1, "mean_absolute_difference_in_changes_between_members_as_percent_of_their_mean_size": 6.2}, "RPBE against HSE06": {"on_each_member's_sign": {"agree": 5, "disagree": 0}, "on_each_pair's_order": {"agree": 10, "disagree": 0}, "mean_difference": -0.246, "mean_absolute_difference_as_percent_of_the_mean_size": 8.5, "mean_absolute_difference_in_changes_between_members_as_percent_of_their_mean_size": 5.2}}}]}